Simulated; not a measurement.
{"subject": "A step of wet etching: the Si–Si bond of Si(SiH₃)₃–SiH₃, attacked in water by OH⁻ with N(CH₃)₄⁺, with 3 further water molecules", "context": "The cluster is a free molecule that stands for one site of silicon, with no lattice to hold it. The etchant is met in concentrated TMAH. Clusters and etchants are crossed systematically, so this needn't be a workable etch, and one step's rate isn't a film's etch rate.", "cluster_smiles": "[SiH3][Si:1]([SiH3])([SiH3])[SiH3:2]", "etchant_smiles": "[OH-:3].C[N+](C)(C)C", "numbered_atoms": "1 is the centre, 2 leaves it, and 3 or an atom like it attacks. Protons on N, O, S and halogens are free to move, so the names are of the starting forms.", "total_charge": 0, "method": {"search": "A learned potential (OrbMol-v2), with a correction for the solvent that we fitted to DFT, searched at random for the complexes, intermediates and saddles, with protons passing directly or by way of the other molecules. It kept only paths on which the named etchant breaks the named bond, though a water may bind the centre too, and which leave the cluster's other bonds whole. So an attack by another of the molecules, on another bond or on a capping group may be faster. Most of that search ran on a quicker network that we taught to copy the potential, which then refined the lowest. All structures are closed shells, so no path by way of radicals, or of the solid's own electrons and holes, was searched.", "structures_and_vibrations": "B3LYP-D4 in PySCF, in a C-PCM continuum of water with SMD's radii (but at least 2 Å for metals), then converged the lowest candidates, followed each saddle downhill to both its ends by relaxations in short steps, and gave the vibrations, by differences of its forces. Its basis is def2-SVP on H to F, and def2-TZVP on heavier atoms without the main groups' f functions, with diffuse functions on N, chalcogens and halogens. Every structure, vibration and energy here is from DFT or beyond. ", "energies": "Final energies are single points by PySCF, in the def2-TZVPD basis with density fitting, in SMD's continuum of water at 25 °C, with SMD18's radii for Br and I and at least 2 Å for each metal. Elements past Kr have def2's scalar-relativistic core potentials, and there is no other relativity, no spin–orbit coupling and no counterpoise correction. The second continuum is C-PCM, with 1.2 times the van der Waals radii (1.32 Å for H, and at least 2.4 Å for metals) and no surface tensions. The values in a vacuum are on the same structures. There most ions with two or more negative charges don't bind their last electrons, which only the basis holds in. CCSD(T) is a composite estimate of its basis limit in a vacuum, with ωB97M-V's solvation energy added: Hartree–Fock in quadruple zeta, MP2's correlation extrapolated from triple and quadruple zeta (both by PySCF), and Psi4's DLPNO-CCSD(T) less its local MP2 in triple zeta, with its normal cut-offs, but for a tight one on pairs and looser ones on triples. The bases are jun-cc-pV(n+d)Z for H, B to F and Al to Cl, cc-pwCVnZ for the d block, and aug-cc-pwCVnZ less its highest diffuse shell for the heavier p block, with core potentials from Cu on. The d block's outer cores and the heavier p block's d shells are correlated, and other cores are frozen. On 14 small reactions of ours, the local approximation was 0.014 eV (0.6% of their mean size) from canonical CCSD(T) on average, and at most 0.04 eV (3%), and bound every complex a little too weakly.", "charges_and_bond_orders": "Charges, Wiberg's bond orders (both in intrinsic atomic orbitals) and frontier levels are ωB97M-V's in SMD. Atoms are numbered by their lines in that point's own structure, and angles are in degrees.", "free_energies": "A free energy adds to each method's energy the zero-point and thermal terms of a rigid rotor and harmonic oscillator, with Grimme's free-rotor entropy for soft modes, at 1 mol/L. Each state is the lowest arrangement that was found for it, with no symmetry number or entropy of conformers, so values are for one bond. Changes of conformer and of hydrogen bonds, the moves of protons away from an intermediate's centre or within the reactants' and products' complexes, and a metal's uptake of water are all taken to be fast.", "barriers_and_rates": "The barrier is the largest rise in free energy along the path, from the separate reactants, their complex, or any intermediate that is reached before that rise's top. B3LYP-D4, with estimated thermal terms, judges which minima off the path are so reached. But where such a minimum seemed deep enough to raise the barrier, and its way in lay within about 30 kJ/mol of that top, ωB97M-V at 25 °C settles it for all methods. Every method's barrier is along the path that is lowest by ωB97M-V, which needn't be its own lowest. Rates are Eyring's, with no tunnelling or recrossing. The continuum is that of pure water at 25 °C at every temperature, which is a rough stand-in for a hot or concentrated bath, and its own entropy is counted in the energy. Bringing molecules together costs a gas's entropy here, so a barrier from the separate reactants probably grows too fast with temperature, by roughly 15 kJ/mol in 100 K, and these rates give no reliable activation energy."}, "known_errors": "These calculations missed their check against measurements, in every method. On 31 measured rates of molecules in water, ωB97M-V's barriers are 13 kJ/mol (17%) off on average, which is over a hundredfold in rate. It orders 49 of 53 clearly different pairs of molecules' rates rightly, but its differences are about as far off as the measured ones are large. Against 19 etch rates of Si, Ge and their compounds, each taken as one site's barrier, it's 27 kJ/mol (30%) off, and orders only 16 of 21 clear pairs rightly, so it doesn't predict selectivities. Its 22 activation energies are 30 kJ/mol (51%) too low on average. No molecule tested an oxidation, fluoride's attack on Si, or any bond of Si or Ge but Si–O, and nothing tested HfO₂, ZrO₂, a low-k film or any III–V compound but AlN. For Si–Si and Si–H bonds, ωB97M-V's barriers are 4 kJ/mol (5%) off on average against five etch rates of silicon, in baths with no oxidant. Water's own path also runs in such a bath, so a barrier above water's doesn't mean that this etchant slows the step. In our own tests, three new searches in place of the one, with an earlier and less thorough way of following them up, moved 102 barriers by 4 kJ/mol (6%) on average, 13 of them by over 10, and by at most 26. Converging and vibrating the structures again in a triple-zeta basis on every atom moved 21 smaller cases' barriers by 1.2 kJ/mol (1.4%) on average, and by at most 4. The forces leave out the grid's response. Adding it, on a finer grid, moved 34 structures' free energies by 0.3 kJ/mol on average (0.4% of a typical barrier), and by at most 3.", "separate_reactants": {"about": "The zero of every level is the cluster alone at 1 mol/L, and the etchant together with its waters at 1 mol/L, each in the continuum. That leaves out the coming together of C₄H₁₂N⁺ and OH⁻ from a dilute bath, whose free energy is +6 kJ/mol by ωB97M-V at 1 mol/L, from three waters round each.", "cluster": {"centre": "Si2", "centre's_charge": -0.2, "centre's_neighbours": [{"atoms": "Si2–Si5", "group": "SiH₃, which leaves", "length_ang": 2.345, "bond_order": 0.99, "charge": 0.43}, {"atoms": "Si2–Si1", "group": "SiH₃", "length_ang": 2.344, "bond_order": 0.99, "charge": 0.43, "angle_from_the_leaving_atom": 109}, {"atoms": "Si2–Si3", "group": "SiH₃", "length_ang": 2.345, "bond_order": 0.99, "charge": 0.43, "angle_from_the_leaving_atom": 109}, {"atoms": "Si2–Si4", "group": "SiH₃", "length_ang": 2.344, "bond_order": 0.99, "charge": 0.43, "angle_from_the_leaving_atom": 109}], "highest_filled_eV": -9.749, "lowest_empty_eV": 0.969}, "etchant_with_its_waters": {"molecules": "C₄H₁₂N⁺ + OH⁻ + 3 H₂O", "highest_filled_eV": -9.823}}, "mechanism": "associative: the centre takes a new group, and the bond breaks afterwards", "lowest_path_found": [{"point": "the reactants' complex", "molecules": "Si₅H₁₂ + C₄H₁₂N⁺ + OH⁻ + 3 H₂O", "free_energy_at_25_C_kJ_per_mol": {"ωB97M-V": 29.6, "PBE0-D3(BJ)": 28.1, "r²SCAN-D4": 32.9, "LC-ωPBE-D3(BJ)": 28.3, "ωB97M-V in C-PCM": 40.6}, "energy_without_thermal_terms_by_ωB97M-V_kJ_per_mol": -27.5, "centre": "Si2", "centre's_charge": -0.2, "centre's_neighbours": [{"atoms": "Si2–Si5", "group": "SiH₃, which leaves", "length_ang": 2.345, "bond_order": 0.99, "charge": 0.43}, {"atoms": "Si2–Si1", "group": "SiH₃", "length_ang": 2.344, "bond_order": 0.99, "charge": 0.42, "angle_from_the_leaving_atom": 112}, {"atoms": "Si2–Si3", "group": "SiH₃", "length_ang": 2.346, "bond_order": 0.99, "charge": 0.43, "angle_from_the_leaving_atom": 109}, {"atoms": "Si2–Si4", "group": "SiH₃", "length_ang": 2.348, "bond_order": 0.99, "charge": 0.42, "angle_from_the_leaving_atom": 109}], "imaginary_modes_counted_as_real_per_cm": ["7i"]}, {"point": "saddle 1", "what": "Between the two ends of its descents, Si2–O6 forms.", "unstable_mode_per_cm": "75i", "that_mode_mostly_changes": ["Si2–O6"], "free_energy_at_25_C_kJ_per_mol": {"ωB97M-V": 46.4, "PBE0-D3(BJ)": 53.9, "r²SCAN-D4": 52.5, "LC-ωPBE-D3(BJ)": 58.2, "ωB97M-V in C-PCM": 41.6}, "energy_without_thermal_terms_by_ωB97M-V_kJ_per_mol": -22.3, "centre": "Si2", "centre's_charge": 0.09, "centre's_neighbours": [{"atoms": "Si2–Si5", "group": "SiH₃, which leaves", "length_ang": 2.345, "bond_order": 0.96, "charge": 0.39}, {"atoms": "Si2–Si1", "group": "SiH₃", "length_ang": 2.344, "bond_order": 0.96, "charge": 0.39, "angle_from_the_leaving_atom": 120}, {"atoms": "Si2–Si3", "group": "SiH₃", "length_ang": 2.444, "bond_order": 0.83, "charge": 0.2, "angle_from_the_leaving_atom": 96}, {"atoms": "Si2–Si4", "group": "SiH₃", "length_ang": 2.349, "bond_order": 0.96, "charge": 0.39, "angle_from_the_leaving_atom": 119}, {"atoms": "Si2–O6", "group": "OH", "length_ang": 2.102, "bond_order": 0.23, "charge": -0.88, "hydrogen_bonds_accepted": 2, "angle_from_the_leaving_atom": 85}]}, {"point": "intermediate 1", "what": "an adduct", "molecules": "Si₅H₁₃O⁻ + C₄H₁₂N⁺ + 3 H₂O", "free_energy_at_25_C_kJ_per_mol": {"ωB97M-V": 37.4, "PBE0-D3(BJ)": 44.3, "r²SCAN-D4": 46.2, "LC-ωPBE-D3(BJ)": 53.1, "ωB97M-V in C-PCM": 32.7}, "energy_without_thermal_terms_by_ωB97M-V_kJ_per_mol": -30.7, "centre": "Si2", "centre's_charge": 0.3, "centre's_neighbours": [{"atoms": "Si2–Si5", "group": "SiH₃, which leaves", "length_ang": 2.336, "bond_order": 0.97, "charge": 0.36}, {"atoms": "Si2–Si1", "group": "SiH₃", "length_ang": 2.335, "bond_order": 0.97, "charge": 0.36, "angle_from_the_leaving_atom": 117}, {"atoms": "Si2–Si3", "group": "SiH₃", "length_ang": 2.81, "bond_order": 0.5, "charge": -0.01, "angle_from_the_leaving_atom": 81}, {"atoms": "Si2–Si4", "group": "SiH₃", "length_ang": 2.333, "bond_order": 0.97, "charge": 0.36, "angle_from_the_leaving_atom": 118}, {"atoms": "Si2–O6", "group": "OH", "length_ang": 1.812, "bond_order": 0.44, "charge": -0.87, "hydrogen_bonds_accepted": 2, "angle_from_the_leaving_atom": 100}]}, {"point": "saddle 2", "what": "Between the two ends of its descents, Si2–Si5 breaks.", "unstable_mode_per_cm": "81i", "that_mode_mostly_changes": ["Si2–Si5"], "free_energy_at_25_C_kJ_per_mol": {"ωB97M-V": 59.4, "PBE0-D3(BJ)": 64.2, "r²SCAN-D4": 65.3, "LC-ωPBE-D3(BJ)": 77.9, "ωB97M-V in C-PCM": 54.9}, "energy_without_thermal_terms_by_ωB97M-V_kJ_per_mol": -5.3, "centre": "Si2", "centre's_charge": 0.39, "centre's_neighbours": [{"atoms": "Si2–Si5", "group": "SiH₃, which leaves", "length_ang": 2.74, "bond_order": 0.53, "charge": -0.0}, {"atoms": "Si2–Si1", "group": "SiH₃", "length_ang": 2.348, "bond_order": 0.94, "charge": 0.34, "angle_from_the_leaving_atom": 85}, {"atoms": "Si2–Si3", "group": "SiH₃", "length_ang": 2.345, "bond_order": 0.95, "charge": 0.34, "angle_from_the_leaving_atom": 88}, {"atoms": "Si2–Si4", "group": "SiH₃", "length_ang": 2.43, "bond_order": 0.78, "charge": 0.22, "angle_from_the_leaving_atom": 173}, {"atoms": "Si2–O6", "group": "OH", "length_ang": 1.734, "bond_order": 0.59, "charge": -0.84, "hydrogen_bonds_accepted": 2, "angle_from_the_leaving_atom": 85}]}, {"point": "intermediate 2", "what": "an intermediate with the bond broken and a new group on the centre", "molecules": "Si₄H₁₀O + C₄H₁₂N⁺ + SiH₃⁻ + 3 H₂O", "free_energy_at_25_C_kJ_per_mol": {"ωB97M-V": 46.2, "PBE0-D3(BJ)": 54.7, "r²SCAN-D4": 52.8, "LC-ωPBE-D3(BJ)": 65.3, "ωB97M-V in C-PCM": 40.1}, "energy_without_thermal_terms_by_ωB97M-V_kJ_per_mol": -10.9, "centre": "Si2", "centre's_charge": 0.47, "centre's_neighbours": [{"atoms": "Si2–Si5", "group": "SiH₃, which leaves", "length_ang": 4.067, "bond_order": 0.03, "charge": -0.22}, {"atoms": "Si2–Si1", "group": "SiH₃", "length_ang": 2.355, "bond_order": 0.96, "charge": 0.36, "angle_from_the_leaving_atom": 68}, {"atoms": "Si2–Si3", "group": "SiH₃", "length_ang": 2.355, "bond_order": 0.95, "charge": 0.36, "angle_from_the_leaving_atom": 110}, {"atoms": "Si2–Si4", "group": "SiH₃", "length_ang": 2.35, "bond_order": 0.97, "charge": 0.37, "angle_from_the_leaving_atom": 141}, {"atoms": "Si2–O6", "group": "OH", "length_ang": 1.675, "bond_order": 0.74, "charge": -0.88, "hydrogen_bonds_accepted": 2, "angle_from_the_leaving_atom": 47}], "imaginary_modes_counted_as_real_per_cm": ["21i"]}, {"point": "saddle 3", "what": "Between the two ends of its descents, H45 moves from O14 to Si5.", "unstable_mode_per_cm": "772i", "that_mode_mostly_changes": ["O14–H45", "Si5–H45"], "free_energy_at_25_C_kJ_per_mol": {"ωB97M-V": 48.1, "PBE0-D3(BJ)": 52.4, "r²SCAN-D4": 47.4, "LC-ωPBE-D3(BJ)": 64.0, "ωB97M-V in C-PCM": 43.5}, "energy_without_thermal_terms_by_ωB97M-V_kJ_per_mol": -3.9, "centre": "Si2", "centre's_charge": 0.5, "centre's_neighbours": [{"atoms": "Si2–Si5", "group": "SiH₃, which leaves", "length_ang": 4.067, "bond_order": 0.03, "charge": -0.09}, {"atoms": "Si2–Si1", "group": "SiH₃", "length_ang": 2.357, "bond_order": 0.95, "charge": 0.34, "angle_from_the_leaving_atom": 69}, {"atoms": "Si2–Si3", "group": "SiH₃", "length_ang": 2.355, "bond_order": 0.95, "charge": 0.34, "angle_from_the_leaving_atom": 129}, {"atoms": "Si2–Si4", "group": "SiH₃", "length_ang": 2.356, "bond_order": 0.95, "charge": 0.35, "angle_from_the_leaving_atom": 124}, {"atoms": "Si2–O14", "group": "OH", "length_ang": 1.658, "bond_order": 0.78, "charge": -0.91, "hydrogen_bonds_accepted": 2, "angle_from_the_leaving_atom": 43}], "other_changing_bonds": [{"atoms": "Si5–H45", "length_ang": 1.919, "bond_order": 0.45}, {"atoms": "O14–H45", "length_ang": 1.16, "bond_order": 0.46}]}, {"point": "the products' complex", "molecules": "Si₄H₉O⁻ + C₄H₁₂N⁺ + SiH₄ + 3 H₂O", "free_energy_at_25_C_kJ_per_mol": {"ωB97M-V": -52.7, "PBE0-D3(BJ)": -31.2, "r²SCAN-D4": -44.5, "LC-ωPBE-D3(BJ)": -37.2, "ωB97M-V in C-PCM": -57.1}, "energy_without_thermal_terms_by_ωB97M-V_kJ_per_mol": -106.7, "centre": "Si2", "centre's_charge": 0.58, "centre's_neighbours": [{"atoms": "Si2–Si5", "group": "SiH₄, which leaves", "length_ang": 4.452, "bond_order": 0, "charge": 0.56}, {"atoms": "Si2–Si1", "group": "SiH₃", "length_ang": 2.361, "bond_order": 0.93, "charge": 0.31}, {"atoms": "Si2–Si3", "group": "SiH₃", "length_ang": 2.366, "bond_order": 0.92, "charge": 0.3}, {"atoms": "Si2–Si4", "group": "SiH₃", "length_ang": 2.365, "bond_order": 0.92, "charge": 0.31}, {"atoms": "Si2–O12", "group": "O", "length_ang": 1.61, "bond_order": 0.91, "charge": -1.04, "hydrogen_bonds_accepted": 2}], "imaginary_modes_counted_as_real_per_cm": ["8i"]}], "barrier": {"at_25_C_kJ_per_mol": {"ωB97M-V": 59.4, "PBE0-D3(BJ)": 64.2, "r²SCAN-D4": 65.3, "LC-ωPBE-D3(BJ)": 77.9, "ωB97M-V in C-PCM": 54.9}, "range_over_the_methods_kJ_per_mol": 23.0, "that_range_as_percent_of_ωB97M-V's_barrier": 39, "by_ωB97M-V_it_runs": "from the separate reactants to saddle 2", "its_parts_by_ωB97M-V_kJ_per_mol": {"energy_in_a_vacuum": -77.7, "the_continuum": 72.4, "zero_point_energy": 8.0, "thermal_enthalpy": 0.1, "minus_T_times_entropy": 56.7}, "the_same_rise_by_the_structures'_B3LYP-D4_kJ_per_mol": 86.3}, "rates": [{"celsius": 25, "barrier_by_ωB97M-V_kJ_per_mol": 59.4, "log10_of_the_rate_per_second_with_1_mol_per_L_of_etchant_with_its_parts_together": {"ωB97M-V": 2.4, "PBE0-D3(BJ)": 1.6, "r²SCAN-D4": 1.4, "LC-ωPBE-D3(BJ)": -0.9, "ωB97M-V in C-PCM": 3.2}}, {"celsius": 80, "barrier_by_ωB97M-V_kJ_per_mol": 69.6, "log10_of_the_rate_per_second_with_1_mol_per_L_of_etchant_with_its_parts_together": {"ωB97M-V": 2.6, "PBE0-D3(BJ)": 1.9, "r²SCAN-D4": 1.7, "LC-ωPBE-D3(BJ)": -0.2, "ωB97M-V in C-PCM": 3.2}}], "net_reaction": {"about": "That bond's reaction with the neutral reagent, between separate molecules in the continuum with no explicit water, each at 1 mol/L but for water, which is pure. Against eight measured equilibria, ωB97M-V's net reactions are 28 kJ/mol (109%) too favourable for the four in which HF replaces a borate's OH, and 6 (47%) off on average for the rest.", "smiles": "O + [SiH3][Si]([SiH3])([SiH3])[SiH3] >> O[Si]([SiH3])([SiH3])[SiH3] + [SiH4]", "free_energy_at_25_C_kJ_per_mol": {"ωB97M-V": -47.2, "PBE0-D3(BJ)": -25.9, "r²SCAN-D4": -39.5, "LC-ωPBE-D3(BJ)": -32.0, "CCSD(T)": -39.0, "ωB97M-V in C-PCM": -51.3}, "energy_without_thermal_terms_by_ωB97M-V_kJ_per_mol": -28.8}, "starts_in_the_search": 7791, "series": ["Si–SiH₃, with H or SiH₃ on the centre, in which what changes is the number of SiH₃ groups on the centre", "Si–SiH₃, with OH or SiH₃ on the centre, in which what changes is the number of SiH₃ groups on the centre", "Si–SiH₃, with F or SiH₃ on the centre, in which what changes is the number of SiH₃ groups on the centre", "Si–SiH₃, with SiH₃ or OSiH₃ on the centre, in which what changes is the number of OSiH₃ groups on the centre", "Si(SiH₃)₃–SiH₃ with each etchant"], "structures_ang": {"the separate cluster": ["Si -1.645 -0.179 1.660", "Si 0.002 0.001 0.002", "Si -0.176 2.089 -1.051", "Si 2.125 -0.210 0.975", "Si -0.302 -1.699 -1.583", "H -1.563 -1.501 2.335", "H -2.999 -0.040 1.061", "H -1.471 0.885 2.684", "H 0.858 2.225 -2.111", "H 0.011 3.185 -0.065", "H -1.516 2.241 -1.677", "H 2.344 0.861 1.983", "H 2.256 -1.527 1.652", "H 3.184 -0.105 -0.063", "H -1.643 -1.584 -2.216", "H 0.732 -1.605 -2.648", "H -0.197 -3.035 -0.939"], "the reactants' complex": ["Si -1.141 2.922 0.719", "Si -1.541 2.418 -1.535", "Si -2.450 4.330 -2.546", "Si -3.094 0.670 -1.749", "Si 0.433 1.842 -2.662", "O 3.827 -0.657 0.116", "C -0.361 -3.357 1.642", "N -0.464 -1.867 1.515", "C 0.279 -1.217 2.644", "C -1.906 -1.462 1.569", "C 0.131 -1.434 0.210", "O 2.994 -1.704 -2.123", "O 3.680 -2.714 1.714", "O 2.410 1.448 0.742", "H -2.414 3.327 1.372", "H -0.591 1.754 1.453", "H -0.176 4.048 0.827", "H -2.706 4.080 -3.990", "H -1.519 5.483 -2.426", "H -3.737 4.699 -1.899", "H -3.723 0.720 -3.097", "H -4.167 0.795 -0.727", "H -2.438 -0.651 -1.588", "H 1.488 2.865 -2.443", "H 0.164 1.748 -4.122", "H 0.937 0.525 -2.196", "H 2.319 -1.096 -2.456", "H 0.698 -3.638 1.598", "H -0.911 -3.815 0.811", "H -0.797 -3.657 2.602", "H -0.162 -1.553 3.590", "H 1.332 -1.514 2.583", "H 0.182 -0.130 2.542", "H -2.436 -1.946 0.741", "H -1.965 -0.372 1.473", "H -2.322 -1.784 2.531", "H -0.418 -1.922 -0.603", "H 1.186 -1.727 0.193", "H 0.038 -0.346 0.130", "H 3.326 -1.274 -1.261", "H 4.754 -0.393 0.026", "H 3.739 -1.912 1.089", "H 2.964 -3.257 1.354", "H 2.958 0.625 0.504", "H 1.598 1.101 1.136"], "saddle 1": ["Si -2.651 1.192 2.041", "Si -2.436 -0.948 1.109", "Si -4.724 -1.645 1.613", "Si -1.412 -2.631 2.388", "Si -2.620 -1.231 -1.212", "O -0.451 -0.385 0.705", "C 2.404 2.991 -2.611", "N 2.148 1.672 -1.948", "C 3.251 0.716 -2.292", "C 0.840 1.118 -2.427", "C 2.101 1.861 -0.462", "O 3.160 -1.308 1.470", "O 1.200 0.329 2.652", "O 1.254 -2.060 -0.442", "H -1.930 1.263 3.344", "H -4.063 1.587 2.314", "H -2.067 2.250 1.166", "H -5.784 -0.809 0.954", "H -5.057 -3.050 1.198", "H -5.083 -1.605 3.072", "H -0.552 -3.518 1.554", "H -0.542 -2.066 3.458", "H -2.408 -3.510 3.065", "H -1.767 -2.363 -1.673", "H -2.167 -0.020 -1.954", "H -4.008 -1.526 -1.672", "H -0.420 0.392 0.127", "H 3.363 3.382 -2.252", "H 1.589 3.676 -2.348", "H 2.436 2.835 -3.696", "H 3.274 0.588 -3.381", "H 4.199 1.136 -1.936", "H 3.047 -0.241 -1.798", "H 0.674 0.149 -1.946", "H 0.043 1.820 -2.153", "H 0.889 1.001 -3.516", "H 3.060 2.279 -0.134", "H 1.928 0.888 0.008", "H 1.282 2.550 -0.224", "H 2.557 -0.718 1.976", "H 2.575 -1.656 0.761", "H 0.530 0.064 1.948", "H 0.855 -0.044 3.476", "H 0.567 -1.452 -0.028", "H 0.915 -2.955 -0.295"], "intermediate 1": ["Si -2.971 1.120 2.028", "Si -2.039 -0.770 1.021", "Si -4.607 -1.779 1.555", "Si -1.439 -2.556 2.398", "Si -2.699 -1.250 -1.167", "O -0.355 -0.171 0.728", "C 2.294 3.095 -2.497", "N 2.228 1.671 -2.035", "C 3.332 0.885 -2.677", "C 0.906 1.080 -2.426", "C 2.385 1.621 -0.544", "O 3.195 -1.372 1.754", "O 1.284 0.424 2.812", "O 1.406 -1.965 -0.346", "H -3.225 0.877 3.477", "H -4.273 1.499 1.408", "H -2.099 2.333 1.956", "H -5.722 -1.342 0.628", "H -4.790 -3.283 1.538", "H -5.203 -1.432 2.904", "H -1.785 -3.852 1.752", "H 0.016 -2.626 2.733", "H -2.171 -2.495 3.695", "H -3.107 -2.677 -1.314", "H -1.632 -1.011 -2.188", "H -3.861 -0.413 -1.577", "H -0.309 0.623 0.172", "H 3.266 3.511 -2.206", "H 1.481 3.654 -2.019", "H 2.181 3.113 -3.587", "H 3.206 0.932 -3.765", "H 4.291 1.328 -2.384", "H 3.267 -0.152 -2.328", "H 0.878 0.037 -2.093", "H 0.111 1.656 -1.938", "H 0.808 1.139 -3.516", "H 3.349 2.072 -0.281", "H 2.352 0.575 -0.224", "H 1.561 2.184 -0.090", "H 2.601 -0.737 2.213", "H 2.650 -1.670 0.994", "H 0.638 0.218 2.087", "H 0.874 0.073 3.617", "H 0.733 -1.329 0.007", "H 0.990 -2.837 -0.272"], "saddle 2": ["Si -3.161 0.970 0.781", "Si -0.933 1.338 1.423", "Si -0.847 3.373 2.585", "Si -0.968 -0.153 3.341", "Si -0.753 2.787 -0.896", "O 0.508 0.543 0.875", "C 1.377 -0.606 -2.459", "N 0.240 -1.523 -2.796", "C -0.228 -1.243 -4.192", "C -0.891 -1.296 -1.839", "C 0.702 -2.946 -2.697", "O 3.040 -1.621 3.304", "O 2.761 0.979 2.452", "O 1.368 -2.148 1.074", "H -3.241 -0.097 -0.258", "H -3.767 2.195 0.181", "H -4.057 0.529 1.893", "H -1.838 4.361 2.075", "H -1.076 3.242 4.056", "H 0.502 3.995 2.432", "H -2.060 0.273 4.274", "H -1.273 -1.588 3.032", "H 0.264 -0.202 4.192", "H -1.452 2.189 -2.096", "H 0.600 3.142 -1.479", "H -1.417 4.135 -0.785", "H 0.805 0.872 0.007", "H 2.189 -0.782 -3.175", "H 1.712 -0.825 -1.439", "H 1.022 0.428 -2.530", "H -0.560 -0.199 -4.244", "H 0.608 -1.413 -4.881", "H -1.058 -1.920 -4.423", "H -0.539 -1.507 -0.824", "H -1.208 -0.251 -1.920", "H -1.714 -1.968 -2.108", "H 1.527 -3.094 -3.404", "H -0.139 -3.603 -2.948", "H 1.038 -3.131 -1.671", "H 2.530 -1.737 4.120", "H 2.974 -0.656 3.100", "H 2.502 1.615 3.136", "H 1.952 0.857 1.902", "H 1.009 -1.242 0.966", "H 1.947 -2.073 1.862"], "intermediate 2": ["Si -2.821 1.338 0.410", "Si -0.932 1.022 1.781", "Si -0.976 2.699 3.433", "Si -1.113 -1.056 2.864", "Si 0.052 2.663 -1.807", "O 0.494 1.075 0.903", "C 1.359 -1.229 -2.533", "N 0.002 -1.866 -2.530", "C -0.953 -1.010 -3.306", "C -0.481 -1.997 -1.118", "C 0.083 -3.223 -3.161", "O 2.970 -0.221 3.648", "O 2.727 2.085 2.171", "O 2.142 -1.218 1.103", "H -2.842 0.416 -0.754", "H -2.945 2.735 -0.081", "H -4.023 1.049 1.244", "H -0.808 4.048 2.826", "H -2.282 2.668 4.147", "H 0.106 2.508 4.436", "H -2.383 -1.072 3.641", "H -1.137 -2.190 1.904", "H 0.011 -1.266 3.815", "H -1.192 2.400 -2.640", "H 1.079 2.619 -2.930", "H -0.081 4.175 -1.690", "H 0.400 1.576 -0.020", "H 1.702 -1.144 -3.571", "H 2.042 -1.861 -1.953", "H 1.277 -0.236 -2.074", "H -1.010 -0.027 -2.824", "H -0.580 -0.912 -4.332", "H -1.937 -1.494 -3.300", "H 0.212 -2.645 -0.570", "H -0.499 -0.999 -0.670", "H -1.487 -2.430 -1.130", "H 0.430 -3.107 -4.194", "H -0.915 -3.676 -3.141", "H 0.791 -3.832 -2.586", "H 2.172 -0.318 4.191", "H 2.889 0.675 3.239", "H 2.490 2.926 2.590", "H 1.920 1.802 1.679", "H 1.562 -0.456 0.897", "H 2.483 -1.000 1.996"], "saddle 3": ["Si -0.107 -3.175 -0.999", "Si 0.754 -1.102 -1.716", "Si 2.782 -0.714 -0.583", "Si 1.335 -1.362 -3.984", "Si -3.063 -0.699 -0.371", "O 1.383 2.874 -3.762", "C -0.158 1.406 1.920", "N -0.417 0.461 3.054", "C -0.262 -0.949 2.570", "C -1.812 0.663 3.564", "C 0.563 0.721 4.157", "O 0.671 2.638 -1.121", "O -1.065 1.391 -3.905", "O -0.325 0.138 -1.502", "H -0.357 -3.235 0.464", "H -1.365 -3.542 -1.705", "H 0.909 -4.217 -1.324", "H 3.728 -1.829 -0.865", "H 2.609 -0.619 0.891", "H 3.417 0.551 -1.046", "H 1.981 -0.136 -4.528", "H 0.157 -1.680 -4.836", "H 2.310 -2.482 -4.117", "H -3.144 -1.885 0.568", "H -4.104 -1.099 -1.397", "H -3.849 0.323 0.427", "H 2.046 2.195 -3.960", "H -0.273 2.432 2.287", "H -0.880 1.198 1.123", "H 0.862 1.240 1.556", "H -0.974 -1.117 1.755", "H 0.763 -1.082 2.208", "H -0.467 -1.630 3.405", "H -1.986 -0.036 4.390", "H -2.513 0.469 2.744", "H -1.909 1.699 3.912", "H 0.435 1.755 4.499", "H 0.361 0.020 4.976", "H 1.575 0.570 3.765", "H 1.352 2.591 -0.435", "H 1.249 2.821 -2.784", "H -0.892 0.925 -3.058", "H -0.264 1.947 -4.012", "H 0.292 1.723 -1.175", "H -1.350 -0.162 -1.048"], "the products' complex": ["Si 2.596 -0.440 -2.377", "Si 1.326 -1.494 -0.690", "Si 2.734 -1.497 1.212", "Si 1.181 -3.775 -1.297", "Si -1.980 -2.348 -3.547", "O -2.210 -1.486 0.848", "C 0.097 0.924 2.699", "N -0.077 2.229 1.982", "C 0.923 2.324 0.867", "C 0.134 3.360 2.942", "C -1.464 2.304 1.418", "O -0.099 -0.779 -0.465", "O -3.581 0.226 -0.926", "O -1.106 1.039 -2.016", "H 1.936 -0.500 -3.712", "H 3.941 -1.070 -2.521", "H 2.817 1.003 -2.067", "H 3.955 -2.315 0.953", "H 2.061 -2.075 2.410", "H 3.196 -0.132 1.594", "H 0.564 -3.985 -2.638", "H 0.366 -4.557 -0.322", "H 2.534 -4.401 -1.341", "H -1.946 -3.565 -4.396", "H -0.725 -1.586 -3.733", "H -2.129 -2.744 -2.128", "H -2.137 -1.092 1.729", "H -0.650 0.866 3.499", "H -0.050 0.113 1.977", "H 1.109 0.889 3.117", "H 1.929 2.274 1.299", "H 0.774 3.279 0.348", "H 0.758 1.483 0.186", "H 1.152 3.291 3.343", "H -0.602 3.273 3.750", "H -0.001 4.305 2.402", "H -1.574 3.259 0.890", "H -2.179 2.240 2.246", "H -1.605 1.468 0.726", "H -0.662 0.346 -1.425", "H -3.135 -1.508 -3.952", "H -1.342 -1.246 0.381", "H -3.202 -0.387 -0.257", "H -2.782 0.592 -1.367", "H -0.844 1.892 -1.640"]}, "run_times": ["search by a learned potential (OrbMol-v2) plus a model of solvation (45 atoms): 1,399 s on 32 vCPUs (Intel Xeon).", "convergence of saddles, with the descents to their ends, by B3LYP-D4 in C-PCM water, in PySCF, 3 runs (45 atoms): 2,690 to 4,165 s each on 16 vCPUs (AMD EPYC, Intel Xeon).", "relaxation of the lowest candidates by B3LYP-D4 in C-PCM water, in PySCF, 6 runs (45 atoms): 262 to 3,046 s each on 16 vCPUs (AMD EPYC, Intel Xeon).", "vibrations by B3LYP-D4 in C-PCM water, in PySCF, 14 runs (45 atoms): 1,464 to 2,970 s each on 32 vCPUs (AMD EPYC, Intel Xeon).", "search by a learned potential (OrbMol-v2) plus a model of solvation, 3 runs (15 to 28 atoms): 20 to 2,044 s each on 16 vCPUs (AMD EPYC).", "relaxation of the lowest candidates by B3LYP-D4 in C-PCM water, in PySCF, 2 runs (17 to 28 atoms): 21 to 419 s each on 8 vCPUs (AMD EPYC).", "vibrations by B3LYP-D4 in C-PCM water, in PySCF, 3 runs (15 to 28 atoms): 125 to 659 s each on 16 vCPUs (AMD EPYC).", "search by a learned potential (OrbMol-v2) plus a model of solvation, 2 runs (3 to 5 atoms): 10 to 16 s each on 4 vCPUs (AMD EPYC).", "relaxation of the lowest candidates by B3LYP-D4 in C-PCM water, in PySCF, 3 runs (3 to 15 atoms): 15 to 36 s each on 4 vCPUs (AMD EPYC).", "vibrations by B3LYP-D4 in C-PCM water, in PySCF, 2 runs (3 to 5 atoms): 7 to 13 s each on 4 vCPUs (AMD EPYC).", "def2-TZVPD single points in PySCF, in four functionals in SMD water, and in ωB97M-V also in C-PCM and a vacuum, 7 runs (45 atoms): 2,128 to 3,464 s each on 8 vCPUs (AMD EPYC, Intel Xeon).", "def2-TZVPD single points in PySCF, in four functionals in SMD water, and in ωB97M-V also in C-PCM and a vacuum, 5 runs (3 to 28 atoms): 18 to 758 s each on 4 vCPUs (AMD EPYC)."]}